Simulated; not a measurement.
{"formula": "Li2HfZrO2N2", "space_group": "P4/mmm", "property": "refractive index and optical absorption", "method": {"name": "r²SCAN by independent particles, moved to HSE06's gap, without excitons, local fields, phonons or spin–orbit coupling", "program": "dft"}, "notes": ["Optical spectrum by independent particles, in the DFT code with r²SCAN, without excitons, local fields, phonons or spin–orbit coupling. Every transition is moved up by 0.51 eV, which makes the least direct gap 0.66 eV, as in HSE06. That is also its band gap.", "The remaining notes are on the crystal's structure and ground state.", "The ground state's two gaps alone don't show whether spin–orbit coupling has inverted the bands."], "caution": "Some of these results are doubtful; see the notes after them.", "structure": {"cell": {"a": 4.45, "c": 4.198}, "sites": [["Li", "2e", 0, 0.5, 0.5], ["Hf", "1a", 0, 0, 0], ["Zr", "1c", 0.5, 0.5, 0], ["O", "1b", 0, 0, 0.5], ["O", "1d", 0.5, 0.5, 0.5], ["N", "2f", 0, 0.5, 0]], "relaxed_in": "r²SCAN", "starting_structure": "a calculated one from the Open Quantum Materials Database"}, "values": {"refractive_index_at_589_nm": null, "onset_of_direct_absorption_at_1_per_μm_eV": null}, "ground_state": {"method": "r²SCAN", "program": "dft", "energy_above_hull_meV_per_atom": 43, "magnetic_order": "none"}, "notes_on_the_results": {"notes": ["The unshifted direct gap is under 0.15 eV. The dipoles grow as one over that gap, and a shift doesn't shrink them, so the absorption near the edge can be far too high. So none of the figures in these notes is given as a value.", "The transition across r²SCAN's least direct gap, at Γ, is allowed: its Kane energy 2|p|²/m is 2.80 eV, as a mean over polarisations (4.2 across c and 0.00 along c). That is summed over the 2 transitions within about 0.03 eV of the lowest.", "Averaged over polarisations, absorption reaches 1 per μm (10⁴ cm⁻¹) at 0.66 eV, which is at the band gap of 0.66 eV, and 10 per μm at 0.80 eV. At 589 nm (2.10 eV) it is 12 per μm.", "Some polarisation reaches 1 per μm at 0.66 eV, and at 3.38 eV all of them do, a spread of 2.72 eV. By axis, it is first reached at 0.66 eV across c and 3.38 eV along c.", "Up to 8 eV, the mean ε₂, smoothed by 0.1 eV, has peaks of 11 at 1.0 eV and 5.8 at 6.0 eV.", "With the ions held, the mean permittivity is 11.19 in the static limit, for a long-wave index of 3.35 and a birefringence of 1.486. At 589 nm the mean refractive index is 2.19 (2.16 across c and 2.36 along c), with a birefringence of 0.198. That photon's energy lies above the direct gap, so the index there is the real part of a complex one, and can change fast with the wavelength. The mean index rises by 0.0921 from 656 to 486 nm, for an Abbe number of 13.0, which doesn't count, since the crystal absorbs at or near those wavelengths.", "Sunlight (AM1.5G) offers 61.1 mA/cm² above the band gap of 0.66 eV, of which a film 500 nm thick on a mirror, with no reflection at its front, absorbs 61.1. With only the radiative loss of a perfect absorber with that gap, the film's efficiency would be 21.7%.", "The shift exceeds the gap that it corrects, so the strength of the absorption near the edge is uncertain.", "The remaining notes are on the crystal's structure and ground state.", "In r²SCAN, a gap as narrow as this crystal's is often half the real one, or less."], "on_the_method": {"known_error": "Our tests don't cover a spectrum that fails its checks."}}, "run_times": {"this_property": ["HSE06 single point with band energies, 6 runs (8 atoms, 250 k-points): from 14 s (bands at 3 k-points) to 29 s (bands at 4 k-points) on 16 vCPUs (Intel Xeon), summing to 1.8 min.", "r²SCAN single point with independent-particle optics (8 atoms, 384 k-points, 96-point k-mesh for the optics, 64 bands, k·p interpolation between the k-points): 54 s on 4 vCPUs (Intel Xeon).", "r²SCAN single point with independent-particle optics (8 atoms, 384 k-points, 1 k-point for the optics, 20 empty bands): 16 s on 4 vCPUs (Intel Xeon).", "Together these used 33 vCPU-minutes."]}}